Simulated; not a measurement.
{"formula": "Sc3RuC4", "space_group": "Immm", "property": "optical response and colour of a metal", "method": {"name": "r²SCAN", "program": "dft", "known_error": "In our tests on 21 metals, its reflectance near 633 nm missed the measured one by 4 percentage points in the median, but by 19 to 28 in copper, TiN and AuAl₂, and in an earlier test by 38 in VN."}, "notes": ["The spectrum is that of independent particles, without local fields or spin–orbit coupling. The free electrons' damping isn't calculated, but taken as 0.1 eV. The transitions between bands are smeared by 0.1 eV, and their lifetimes, which would smooth peaks and dips, are left out.", "A reflectance is a flat surface's at normal incidence, and the colour is that of its mirror reflection in daylight. They and ε are means over polarisations. The film is free-standing and has that mean ε, and the sunlight is AM1.5G. The sphere is far smaller than the wavelength, and a value for a range is a mean over photon energy.", "The lowest plasmon is taken as the first energy at which ε₁ rises through zero with an ε₂ under 2, or under 5 if that zero is sharp. The strongest peak of energy loss can lie far higher. Over 8 eV ε₁ often grazes zero, so the plasmon can be many eV wide, and another zero could have counted. Its energy hasn't been tested against measurement."], "structure": {"cell": {"a": 3.31, "b": 4.496, "c": 12.367}, "sites": [["Sc", "2a", 0, 0, 0], ["Sc", "4j", 0.5, 0, 0.3106], ["Ru", "2c", 0.5, 0.5, 0], ["C", "8l", 0, 0.3416, 0.3705]], "relaxed_in": "r²SCAN", "starting_structure": "a measured one from the Crystallography Open Database"}, "values": {"unscreened_plasma_energy_of_free_electrons_eV": 2.96, "least_unscreened_plasma_energy_over_polarisations_eV": 1.74, "polarisation_of_plasmon_and_onset": "along b", "lowest_plasmon_eV": 10.85, "interband_onset_eV": null, "reflectance_percent": {"450 nm": 43, "550 nm": 43, "633 nm": 46, "650 nm": 47}, "permittivity_at_633_nm": {"ε1": 7.0, "ε2": 14}, "interband_ε2": {"0.5 eV": 7.4, "0.75 eV": 5.4, "1 eV": 9.3, "1.25 eV": 24, "1.5 eV": 23, "2 eV": 14, "3 eV": 14, "5 eV": 8.0}, "colour_CIELAB": {"L*": 72, "a*": 1, "b*": 0, "C*": 1}, "sunlight_absorbed_by_an_opaque_piece_percent": 53, "daylight_through_a_10_nm_film_percent": 28, "width_of_hyperbolic_range_eV": 0.11, "absorption_of_a_small_sphere_in_water_um2_per_um3": {"400 to 700 nm": 13, "700 to 1350 nm": 4.0}, "mean_interband_ε2_from_800_to_2500_nm": 14}, "ground_state": {"method": "r²SCAN", "program": "dft", "energy_above_hull_meV_per_atom": 0, "magnetic_order": "none"}, "notes_on_the_results": {"notes": ["The free electrons' plasma energy is 2.96 eV (3.0 along a, 3.8 along b and 1.7 along c). The plasmon is given for light polarised along b, where the crystal conducts best. That polarisation's ε₁ first rises through zero at 0.74 eV, but with an ε₂ of 10 that is too damped to count as a plasmon. The lowest zero that is sharp, or has little loss, is the plasmon at 10.85 eV.", "Up to 8 eV, the mean ε₂ of the transitions between bands has a local peak of 28 at 1.4 eV. For light polarised along b, the ε₂ of the transitions between bands is already over 1 at 0.3 eV, the lowest energy that is looked at, so no onset is given. A clear window, in which it stays under 1 just above the plasmon, is looked for only where the plasmon lies under 5 eV.", "At 633 nm, by axis, ε is −3.5 + 10i along a, 14 + 23i along b and 10 + 9.0i along c. Depending on the polarisation, it reflects 51% along a, 51% along b and 36% along c, a contrast of 16 points by the unrounded values.", "The absorption of a small sphere of it in water has no strong, clear peak between 0.5 and 5 eV, but rises to 50 μm² per μm³ by 5 eV. The sphere's plasmon needs ε₁ near −3.5 and a small ε₂.", "From 0.50 eV to 0.61 eV the crystal is hyperbolic: ε₁ is negative for one polarisation and positive for another, and in both larger in size than ε₂. The loss matters least at 0.56 eV, where ε is −10 + 7.5i along a, −23 + 18i along b and 12 + 8.8i along c. Its lower end is set by the positive ε₁, where ε is 9.1 + 9.7i along c. Its upper end is set by the negative ε₁, where ε is −14 + 14i along b."]}, "run_times": {"this_property": ["r²SCAN single point with independent-particle optics (8 atoms, 800 k-points, 51 empty bands): 18 min on 4 vCPUs (AMD EPYC)."]}}